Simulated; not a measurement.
{"formula": "SrAl2GeO6", "space_group": "C2/c", "property": "point defect", "of": {"defect": "N on O's site", "site": ["O", "8f", 0.1354, 0.2117, 0.698]}, "method": {"name": "r²SCAN supercell at one k-point, searched from several starting structures in PBEsol, corrected for its size, and set against HSE06's band edges", "program": "VASP 6.6.1, with our DFT code for the band edges and the permittivity, and pydefect 0.10.1 for the correction", "known_error": "Twenty-four acceptors' levels were 0.26 eV from measured ones on average, and mostly too deep; formation energies were 0.5 eV off for Schottky and Frenkel pairs, nearly all in halides, and a like calculation of neutral oxygen vacancies was 0.8 eV off."}, "notes": ["Charges from +1 to −1 were calculated, in a supercell of 80 atoms whose images lie 10.2 Å apart. There, at one mean-value k-point, away from Γ, VASP relaxed twelve defect structures with PBEsol, and then, with r²SCAN, the best at each charge that the defect held. A relaxation stops, often at its first step in the second functional, once it is predicted to gain under 4 meV more in the first or 8 meV in the second, and that gain is counted. One that runs out of steps may have up to 50 meV left. The size correction (after Kumagai and Oba) uses a static permittivity of 6.3 to 8.3 by axis. Of three sites it is on the one that is lowest at a charge of −1, by 0.14 and 0.57 eV in PBEsol. Its other charges were started only there, and on another site its levels may differ.", "Each charge's spin was chosen at a k-point that splits degenerate levels, and in PBEsol unless another came close there, so a higher one may be the true one. Only the nearest neighbours are listed, so longer bonds may be left out. HSE06 often makes so wide a gap too narrow, by a few tenths of an eV or, in the widest, by over 2 eV, so levels may lie further from one edge or both than is given, and one just inside the true gap may be missed. The edges' error also passes into the formation energies of charged states, and of those with a shallow or localised carrier.", "The remaining notes are on the crystal's structure and ground state.", "The gap in r²SCAN is typically 20 to 30% too narrow, by our tests."], "caution": "Some of these results are doubtful; see the notes after them.", "structure": {"cell": {"a": 9.625, "b": 10.931, "c": 5.618, "beta": 110.07}, "sites": [["Sr", "4e", 0, 0.1542, 0.25], ["Al", "8f", 0.2362, 0.08, 0.8419], ["Ge", "4e", 0, 0.6947, 0.25], ["O", "8f", 0.0779, 0.3739, 0.0439], ["O", "8f", 0.1354, 0.2117, 0.698], ["O", "8f", 0.179, 0.0229, 0.0849]], "relaxed_in": "r²SCAN", "starting_structure": "a calculated one from the Alexandria database"}, "values": {"host_band_gap_eV": 5.61, "stable_charges": [1, 0, -1], "transition_levels": [{"charges": "+1/0", "above_valence_band_eV": 1.16, "below_conduction_band_eV": 4.46}, {"charges": "0/-1", "above_valence_band_eV": 2.76, "below_conduction_band_eV": 2.86}], "formation_energy_with_fermi_level_at_valence_band_top_eV": {"+1": 2.12, "0": 3.27, "-1": 6.03}, "formation_energy_with_fermi_level_in_mid_gap_eV": 3.22, "growth_for_these_energies": {"favours_the_defect": "most", "chemical_potentials_from_elements_at_0_K_eV": {"N": -1.03, "O": -2.86}, "in_equilibrium_with": ["the phases into which the crystal would decompose, in its place", "elemental Ge", "N₂ gas at 1000 K and 1 bar", "solid SrAl₁₂O₁₉ from the Materials Project", "solid Sr₂Al₂GeO₇ (structure by analogy)", "solid Sr₃Al₂Ge₄O₁₄ from our own calculations"]}, "unpaired_electrons": {"+1": 2, "0": 1, "-1": 0}, "capture_of_a_carrier": {"charge_before": 0, "captures": "electron", "zero_phonon_line_eV": 2.86, "relaxation_energy_eV": 1.42, "mean_phonon_energy_meV": 63, "huang_rhys_factor": null, "classical_barrier_to_nonradiative_capture_eV": 0.36, "emission_peak_if_radiative_eV": 1.43, "emission_width_at_300_K_eV": 0.77}}, "ground_state": {"method": "r²SCAN", "program": "our DFT code", "energy_above_hull_meV_per_atom": 60, "magnetic_order": "none"}, "notes_on_the_results": {"notes": ["Aligned by the mean electrostatic potential, HSE06's valence-band top lies 0.83 eV below r²SCAN's, and its conduction-band bottom 0.29 eV above r²SCAN's, whose gap is 4.49 eV with the supercell's settings. Unless it is said below, a deep level stays put while those edges move, so its depth changes by that edge's shift.", "At a charge of −1, it has 1 Ge at 1.78 Å, 1 Al at 1.81 Å and 1 Sr at 2.53 Å, where O had 1 Ge at 1.76 Å, 1 Al at 1.77 Å and 1 Sr at 2.49 Å, and lies 0.4 Å off the site. At a charge of 0, with one unpaired electron and 79% of the atoms' spin on one N, it has 1 Ge at 1.85 Å, 1 Al at 1.86 Å and 1 Sr at 2.56 Å, where O had 1 Ge at 1.76 Å, 1 Al at 1.77 Å and 1 Sr at 2.49 Å. At a charge of +1, with two unpaired electrons and 75% of the atoms' spin on one N, it has 1 Ge at 1.91 Å, 1 Al at 1.92 Å and 1 Sr at 2.81 Å, where O had 1 Ge at 1.76 Å, 1 Al at 1.77 Å and 1 Sr at 2.49 Å.", "These energies put the crystal 60 meV per atom above its competing phases of other formulas, so it is taken as level with them, which narrows the chemical potentials' range or fixes them.", "At a charge of 0 the defect can capture an electron from the conduction-band bottom, which frees 2.86 eV. The atoms then move, by 6.5 amu^½ Å in mass-weighted distance, and give 1.42 eV to phonons, so the emission peaks at 1.43 eV. Of that relaxation, 0.46 eV is the correction for the cell's size, mostly for the ions' polarisation beyond it. The motion and its forces are only those within the cell. By the forces that set off that motion, the phonons' mean energy is 63 meV, and so the Huang–Rhys factor is 23. That makes the band 0.70 eV wide at half its height in the cold, and 0.77 eV at 300 K. The two states' parabolas cross 0.36 eV up, which is the classical barrier to capture without light. Any error in HSE06's gap passes into these energies. Stiff modes rule the phonons' mean energy, and far softer ones the atoms' motion, so that Huang–Rhys factor can't be trusted. The electron is taken from its band's edge, though by this method it first traps itself in this crystal, by 0.81 eV, which would lower the zero-phonon line by as much. In our tests in GaN, this method's emission peaks were 0.15 to 0.9 eV too low.", "N₂ and O₂ are taken as no richer than at 1000 K and 1 bar, and all else is at 0 K. No growth is in equilibrium with so unstable a crystal. Its own atoms' chemical potentials are on average 0.06 eV higher than those that are used, and one element's may be many times that, which would shift the formation energies, but not the levels."]}, "run_times": {"this_property": ["Our DFT code, r²SCAN single point (20 atoms, 36 k-points): 25 s on 4 vCPUs (Intel Xeon).", "Our DFT code, HSE06 single point (20 atoms, 24 k-points): 62 s on 16 vCPUs (Intel Xeon).", "Our DFT code, r²SCAN single point with band energies (20 atoms, 75 k-points, bands at 4 k-points): 32 s on 4 vCPUs (Intel Xeon).", "Our DFT code, r²SCAN DFPT Γ-point phonons, permittivity and Born charges with their ground state (20 atoms, 36 k-points, further k-points of its own for the field's response): 82 s on 16 vCPUs (Intel Xeon).", "pydefect, finite-size charge corrections, 13 runs: 2 to 3 s each on 4 vCPUs (AMD EPYC), summing to 28 s.", "Its runs, timed or not, include those on the perfect crystal, and any on an element, but not those behind its hull of competing phases."]}}